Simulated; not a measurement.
{"formula": "ZnIn2Te4", "space_group": "I-4", "property": "Bader charges", "method": {"name": "r²SCAN+rVV10, with Bader's analysis of the density", "program": "our DFT code", "known_error": "In our tests on over 100 crystals, our DFT code's and VASP's mean charges of an element differed by 0.01 e in the median, and by about 0.3 e at most, in perchlorates, where our DFT code's match a calculation with all the electrons."}, "notes": ["A Bader charge is not an oxidation state: in a salt it's usually smaller, and in an alloy it also counts how the atoms share the space.", "Our own script averages the atoms' charges, and gives any maximum of the density on a bond between two like atoms of a non-metal or metalloid to those atoms.", "The values leave out spin–orbit coupling.", "The remaining notes are on the crystal's structure and ground state.", "The gap in r²SCAN+rVV10 is typically 20 to 30% too narrow, by our tests.", "With spin–orbit coupling a gap in r²SCAN+rVV10 is usually too narrow, so it needn't be nearer the real one than the gap without."], "values": {"mean_charges_e": {"Zn": 0.57, "In": 0.81, "Te": -0.55}, "mean_basin_volumes_Å3": {"Zn": 17.2, "In": 24.4, "Te": 42.0}}, "structure": {"cell": {"a": 6.155, "c": 12.347}, "sites": [["Zn", "2a", 0, 0, 0], ["In", "2b", 0, 0, 0.5], ["In", "2c", 0, 0.5, 0.25], ["Te", "8g", 0.2133, 0.2648, 0.8677]], "relaxed_in": "r²SCAN+rVV10", "starting_structure": "a calculated one from the Materials Project"}, "ground_state": {"method": "r²SCAN+rVV10", "program": "our DFT code", "energy_above_hull_meV_per_atom": 0, "magnetic_order": "none"}, "run_times": {"this_property": ["Our DFT code, r²SCAN+rVV10 single point with Bader charges (7 atoms, 200 k-points): 19 s on 4 vCPUs (AMD EPYC)."]}}